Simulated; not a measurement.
{"film": "amorphous In–Sn–Zn oxide (In:Sn:Zn = 4:1:1)", "atoms_in_a_cell": {"In": 40, "Sn": 10, "Zn": 10, "O": 90}, "method": "Plane-wave PAW calculations in our DFT code, on periodic amorphous cells of 52 to 72 metal atoms, which a learned potential quenched and r²SCAN relaxed. The other methods are single points there, and the nuclei are at rest. DD-PBE0 has 1/ε∞ of exact exchange, and HISS is a double range-separated hybrid. DD-RSH-CAM has Thomas and Fermi's range here, counting any filled outer d shells, which isn't fitted to ε(q) as the published method's is. In the gaps that share is 0.248 and that range 1.28 Å⁻¹, while for ε∞ DD-PBE0's share is 1.11 over r²SCAN's ε∞ of the cell. The structures are from the one k-point (¼, ¼, ¼), and the levels and masses from a 2×2×2 mesh that includes Γ. Permittivities are by perturbation theory, with the field on a shifted 2×2×2 mesh in r²SCAN, and at that one k-point in DD-PBE0, which lowered a hybrid's ε∞ by 1% in a cell of InGaZnO₄. The middle of the smooth cutoff is at 540 eV, or 510 in the hybrids and 570 in TASK, and the ageing's trials were at 330.", "film's_making": "The film is modelled by 6 cubic and periodic cells of 150 atoms, with no surface and no hydrogen of their own. They're fully oxidised (In at +3, Sn at +4, Zn at +2), so no cation dopes them, and they have no carriers. A learned potential cooled each from a melt, at 30 K/ps from 1,900 to 700 K, at no pressure. Its cations began mixed at random, and cells so small can't show whether they would separate. r²SCAN relaxed the cells to zero pressure, though a cube keeps a shear stress, mostly of 1 to 2 GPa, and aged them: it put a vacancy (neutral, and +2) or a proton at each O, or a hydride beside each metal atom, relaxed, undid that and relaxed again, and kept forms that were over 0.04 eV lower with no O–O or metal–metal bond. A wider search can still find lower ones. A sputtered or ALD film isn't made so, and its structure may differ.", "definitions": "The gap is from the highest filled level to the lowest empty one. The former is a localised tail state, so it isn't a Tauc gap. An edge's zero is the electrostatic potential within 0.5 Å of the O nuclei, less the free atom's, as a mean. It depends on the PAW datasets, so only changes between films in one method mean anything. Those aren't band offsets, since the zero moves with O's neighbours, as a core level does. The mass is the mean of three at the conduction band's minimum, with no carriers. The ions' part is harmonic and at fixed strain, and one soft mode can raise it greatly, so a film's is its cells' median. A metal atom is bonded to each O within 2.65 Å for In, 2.6 Å for Sn and 2.5 Å for Zn. The number of atoms that a state is spread over is the inverse of the sum of their shares' squares. Bragg strength is the mean of the three largest |⟨exp(ik·r)⟩|², and crystal-like atoms are counted by Steinhardt's q₆, each for the more ordered of the cations and the anions. A cell that passed 0.35 or 25% was dropped.", "known_errors": "The following tests are of the same methods in amorphous In–Ga–Zn oxides, and not in this film. In one cell of InGaZnO₄, Γ alone gave gaps within 0.05 eV (1.1%) of this mesh's in r²SCAN, TASK, HSE06, PBE0, DD-RSH-CAM and G₀W₀, and finer meshes raised r²SCAN's ε∞ by 0.4%. G₀W₀'s gap there, at Γ, was 21% wider from HSE06 than from r²SCAN. Before any ageing, eight cells of InGaZnO₄ that were three times as large had mean gaps at Γ 11 ± 4% narrower in r²SCAN and 7 ± 2% in HSE06 than eight of 168 atoms (with standard errors). So the gap isn't converged in size, probably since a larger cell holds a deeper tail state. In r²SCAN those cells were 1.3 ± 0.8% denser, and their mean bonds 0.1 to 0.2% longer. For ten cells drawn at random across the films, r²SCAN in VASP (at 600 eV, with its own PAW datasets) gave gaps at Γ 1.2 to 2.7% narrower than our DFT code's, and pressures of 0.8 to 1.1 GPa, which our DFT code's stiffnesses turn into 0.8 to 1.2% more volume. With harder datasets, at 750 eV and Γ alone, one of them had −0.6 GPa.", "lab_check": "Measured amorphous oxides with Sn, Si or Mg were compared with the nearest of our films, or with a mean of two. Films with W, Al, Hf or any other added cation weren't checked, nor were any masses, edges or permittivities. Four densities, of In–Si and In–Sn oxides, were 7.2% off in r²SCAN (root mean square), and their changes by 60% of the measured ones, which misses our bars of 5 and 50%. In–Si's three were 5 to 9% too high and In–Sn's 4% too low, but they were measured in different ways. With no bar set, ours were 16 and 21% denser than an ALD Sn–Zn oxide and SnO₂ from solution. The peaks of nine In–O, Sn–O and Zn–O bond lengths were 0.8% off (root mean square), within our bar of 2%. Against six measured gaps of oxides with Sn or Mg, HSE06's were 17 to 45% too narrow (31% on average), which misses our bar of 15%, r²SCAN's 63% and TASK's 36%, while DD-RSH-CAM's were on average 18% too wide. HISS's and DD-PBE0's were 12 and 15% off, either way (root mean squares). No method gave the changes from film to film better than guessing none, though the papers' ways of reading a gap differ by about as much as their films do. A measured gap is an extrapolated onset, which leaves out the tail states that set these.", "cell": 4, "structure_in_r²SCAN": {"cube's_side_Å": 12.444, "positions_Å": ["In 9.900 5.968 5.404", "In 11.143 6.888 12.370", "In 6.166 12.261 7.683", "In 7.775 3.382 7.347", "In 3.736 7.574 4.044", "In 4.426 10.465 9.687", "In 6.855 0.006 2.004", "In 3.724 11.414 0.250", "In 0.103 7.027 9.567", "In 5.655 9.222 1.373", "In 3.017 12.253 7.271", "In 3.875 1.861 1.728", "In 1.166 10.014 9.996", "In 9.381 6.620 8.745", "In 5.616 1.773 4.815", "In 7.932 6.428 1.105", "In 1.586 4.968 1.134", "In 8.099 9.238 7.370", "In 2.035 8.176 1.160", "In 0.389 1.882 0.452", "In 11.550 8.255 6.714", "In 1.154 4.032 10.104", "In 8.378 11.635 4.834", "In 3.067 4.246 3.970", "In 4.836 5.669 1.062", "In 12.285 3.692 3.738", "In 10.260 3.847 10.383", "In 11.881 11.587 6.051", "In 10.135 2.135 5.829", "In 5.763 6.476 7.607", "In 4.579 2.858 8.127", "In 12.008 1.163 9.324", "In 7.073 3.088 0.787", "In 11.541 10.676 0.734", "In 2.745 0.938 10.345", "In 2.125 8.872 6.939", "In 3.374 6.988 10.243", "In 4.628 11.123 4.059", "In 6.587 7.767 10.685", "In 9.710 1.040 12.282", "Sn 2.584 5.772 7.164", "Sn 7.409 11.266 11.507", "Sn 6.961 4.657 10.447", "Sn 9.965 9.606 10.750", "Sn 1.001 10.028 3.617", "Sn 1.467 2.238 6.648", "Sn 7.058 8.013 4.211", "Sn 6.677 4.833 4.362", "Sn 9.302 12.253 8.453", "Sn 1.848 0.621 3.842", "Zn 8.956 9.572 1.657", "Zn 0.579 6.648 4.466", "Zn 10.462 3.899 1.081", "Zn 10.252 9.264 4.273", "Zn 5.048 9.502 6.657", "Zn 11.777 4.386 7.187", "Zn 3.730 3.809 11.472", "Zn 7.530 1.698 10.281", "Zn 8.792 2.243 3.242", "Zn 10.740 0.097 3.065", "O 2.676 11.229 10.839", "O 6.446 12.312 4.241", "O 1.106 7.090 6.438", "O 3.466 6.830 2.089", "O 9.896 5.731 1.095", "O 0.313 8.841 8.385", "O 1.869 5.803 9.233", "O 4.999 3.713 4.415", "O 10.512 9.992 6.109", "O 8.725 0.257 2.934", "O 3.614 9.094 5.480", "O 7.341 10.557 1.064", "O 1.417 0.253 5.870", "O 10.215 0.125 5.164", "O 5.934 10.174 8.225", "O 3.442 1.916 6.644", "O 8.225 6.211 4.231", "O 11.768 5.409 10.911", "O 3.325 5.708 11.941", "O 3.502 3.965 1.842", "O 11.324 0.332 1.082", "O 7.813 8.132 2.291", "O 11.785 5.064 5.195", "O 0.576 6.769 0.803", "O 7.521 0.750 12.288", "O 0.083 11.916 3.747", "O 2.642 10.400 8.296", "O 5.958 1.907 2.051", "O 6.142 1.822 6.881", "O 1.408 4.150 7.215", "O 5.599 5.972 9.751", "O 7.910 9.352 11.041", "O 10.683 2.379 3.796", "O 6.013 7.371 0.398", "O 5.456 11.051 11.442", "O 6.735 4.893 2.013", "O 6.466 3.077 9.200", "O 8.204 3.250 11.302", "O 4.961 11.528 1.949", "O 1.567 2.631 4.528", "O 8.701 4.675 9.136", "O 9.413 10.238 8.906", "O 9.456 11.345 11.806", "O 9.445 7.570 6.855", "O 8.019 11.418 6.935", "O 9.000 2.646 1.398", "O 6.481 8.172 6.223", "O 1.315 5.187 3.265", "O 10.439 10.366 2.651", "O 1.716 3.494 12.039", "O 7.577 2.975 4.537", "O 3.851 1.092 3.782", "O 10.306 8.841 0.274", "O 7.484 7.589 8.708", "O 9.609 4.114 6.475", "O 11.903 3.280 9.186", "O 5.439 9.174 3.490", "O 4.677 8.542 10.412", "O 11.198 7.604 4.651", "O 2.613 11.178 3.594", "O 1.573 8.112 10.799", "O 9.921 1.085 10.022", "O 8.287 9.545 4.644", "O 7.461 12.351 9.562", "O 5.630 4.062 11.991", "O 1.545 1.053 8.424", "O 3.195 2.983 9.799", "O 12.311 3.608 1.650", "O 10.969 2.720 11.970", "O 0.743 0.990 11.039", "O 6.846 5.048 6.450", "O 11.857 10.399 11.043", "O 11.359 6.151 8.029", "O 5.653 6.555 3.989", "O 4.682 11.562 6.171", "O 3.657 7.423 7.889", "O 8.906 1.577 7.466", "O 3.161 5.897 5.222", "O 11.959 2.363 6.686", "O 10.509 7.717 10.245", "O 0.705 9.882 5.626", "O 11.282 12.192 7.986", "O 4.375 0.232 8.927", "O 1.647 8.152 3.472", "O 4.306 4.828 7.586", "O 3.741 1.042 12.249", "O 3.634 9.416 0.789", "O 7.933 6.170 11.396", "O 0.818 9.930 1.587", "O 1.801 1.246 1.932"], "greatest_shear_stress_from_being_held_cubic_GPa": 1.1}, "network_in_r²SCAN": {"percent_of_atoms_by_their_number_of_bonds": {"In": {"5": 42, "6": 55, "7": 2}, "Sn": {"5": 10, "6": 90}, "Zn": {"4": 60, "5": 20, "6": 20}, "O": {"3": 36, "4": 63, "5": 1}}, "bonds'_quartiles_Å": {"In–O": [2.112, 2.168, 2.245], "Sn–O": [2.031, 2.072, 2.117], "Zn–O": [1.96, 2.014, 2.094]}, "percent_of_linked_polyhedra_that_share": {"a corner": 70, "an edge": 29, "a face": 1}, "radius_of_a_cell's_widest_void_to_the_nuclei_Å": 2.4, "Bragg_strength": 0.33, "percent_of_crystal-like_atoms": 22, "mean_Bader_charges_e": {"In": 1.94, "Sn": 2.54, "Zn": 1.31, "O": -1.29}}, "edge_states_in_HSE06": {"highest_filled": {"atoms_that_it_is_spread_over": 10, "percent_on": {"In": 3, "Sn": 0, "Zn": 11, "O": 86}}, "lowest_empty": {"atoms_that_it_is_spread_over": 139, "percent_on": {"In": 35, "Sn": 7, "Zn": 6, "O": 52}}}, "warnings_on_these_values": ["permittivities: soft_polar_mode", "DD-PBE0's ε∞: coarse_field_mesh"], "values": {"gap, in eV": {"r²SCAN": 0.9, "TASK": 1.74, "HSE06": 1.91, "HISS": 2.82, "DD-PBE0": 2.58, "DD-RSH-CAM": 3.33}, "valence edge against a reference at the O atoms, in eV": {"r²SCAN": -10.16, "TASK": -10.64, "HSE06": -10.93, "HISS": -11.93, "DD-PBE0": -11.33, "DD-RSH-CAM": -12.1}, "conduction edge against a reference at the O atoms, in eV": {"r²SCAN": -9.26, "TASK": -8.91, "HSE06": -9.02, "HISS": -9.11, "DD-PBE0": -8.75, "DD-RSH-CAM": -8.77}, "electron's effective mass, in m₀": {"r²SCAN": 0.193, "TASK": 0.24, "HSE06": 0.215}, "optical permittivity ε∞": {"r²SCAN": 4.51, "DD-PBE0": 4.06}, "ions' part of the static permittivity": {"r²SCAN": 13.8}, "density, in g/cm³": {"r²SCAN": 6.78}, "mean In–O bond, in Å": {"r²SCAN": 2.191}, "mean Sn–O bond, in Å": {"r²SCAN": 2.078}, "mean Zn–O bond, in Å": {"r²SCAN": 2.052}, "mean number of bonds of In": {"r²SCAN": 5.6}, "mean number of bonds of Sn": {"r²SCAN": 5.9}, "mean number of bonds of Zn": {"r²SCAN": 4.6}, "mean number of bonds of O": {"r²SCAN": 3.66}}, "ageing_in_r²SCAN": {"trials": 1108, "distinct_lower_forms_found,_summed_over_their_rounds": 22, "lower_forms_taken": 3, "each_cell's_fall_in_energy_eV": [1.75], "like_trials_afterwards_at_random_sites": 24, "falls_of_over_0.04_eV_in_those": []}, "note_on_the_runs": "A run of the ageing, or of its test, holds up to about 50 relaxations, of which only the longest gives the steps and atoms below. A figure in a warning there is one run's.", "run_times": ["anneals by molecular dynamics, and relaxations with a learned potential, and not DFT, 3 runs (150 atoms): 93 to 814 s each on one shared H100.", "r²SCAN relaxation of the atoms and the volume, in our DFT code, 4 runs (150 atoms): 41 to 72 s each on 16 vCPUs (AMD EPYC, Intel Xeon).", "rough r²SCAN relaxations that age the cell, in our DFT code, 371 runs (149 to 151 atoms): 115 to 2,100 s each on 8 vCPUs (AMD EPYC, Intel Xeon).", "r²SCAN relaxations of the ageing's lower forms, in our DFT code, 3 runs (150 atoms): 63 to 347 s each on 16 vCPUs (Intel Xeon).", "permittivities by perturbation theory, in r²SCAN and then DD-PBE0, in our DFT code (150 atoms): 68 s on one H100.", "single points in r²SCAN, TASK, HSE06, HISS, DD-PBE0, DD-RSH-CAM, with the search for lower states, in our DFT code (150 atoms): 167 s on one H100.", "effective masses by perturbation theory, in r²SCAN, TASK and HSE06, in our DFT code (150 atoms): 21 s on one H100.", "r²SCAN relaxations that test the cell's ageing, in our DFT code (149 atoms): 3,938 s on 16 vCPUs (Intel Xeon)."]}